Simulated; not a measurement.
{"formula": "Cs2RbAmF6", "space_group": "R-3m", "property": "magnetic ground state among collinear orders", "method": {"name": "r²SCAN", "program": "dft", "known_error": "On compounds of Ce, Yb and the actinides in our tests, it told rightly whether a magnet has a net moment or is an antiferromagnet in 29 of 41, and gave moments to 30 of 43 that have no magnetic order."}, "notes": ["The moments are spins alone, and a site's is that within a sphere whose radius is about 0.4 of its atom's shortest bond.", "The values with spin–orbit coupling rest on a further run, with no atom moved and the spins started along c. All the others leave it out.", "Nearly all the compounds of Am from which the hull is built are copies of like elements' compounds, so a missing competing phase is likelier than usual.", "A partly filled 5f shell has several states in r²SCAN, and a calculation can end in one that is up to 0.1 eV per atom above the lowest, with another gap and another ranking of the magnetic orders. An order of the 5f electrons can distort a crystal far more here than it really does: in our tests it strained a cubic one by 3.5%. In our tests against measurement, r²SCAN bound trivalent americium too weakly, by about 0.8 eV for each Am atom, and tetravalent by 0.4. So it can make americium divalent where it really isn't.", "The moments on americium are the spins alone, without the orbital moment. In trivalent americium, the usual kind, the orbital moment cancels the spin, so americium may really have no moment.", "r²SCAN puts the filled 5f levels of americium too high and the empty ones too low, so the real gap may be much wider than r²SCAN's, as it was by 1.5 to 2 eV in our tests of three dioxides.", "With spin–orbit coupling a gap in r²SCAN is usually too narrow, so it needn't be nearer the real one than the gap without."], "caution": "Some of these results are doubtful; see the notes after them.", "structure": {"cell": {"a": 6.833, "c": 18.097}, "sites": [["Cs", "6c", 0, 0, 0.2281], ["Rb", "3a", 0, 0, 0], ["Am", "3b", 0, 0, 0.5], ["F", "18h", 0.1633, 0.8367, 0.5662]], "relaxed_in": "r²SCAN", "starting_structure": "a guess, made by putting other elements into another crystal's structure, with its cell estimated from like compounds, by learned potentials and a fit to DFT's volumes"}, "values": {"magnetic_order": "ferromagnetic", "kind_of_order_is_decided_in_this_method": false, "net_moment_μB_per_formula_unit": 6.0, "magnetisation_T": 0.29, "site_moments_μB": {"Am": 5.37}, "with_spin_orbit": {"sizes_of_spin_moments_μB": {"Am": 5.19}, "net_spin_moment_μB_per_formula_unit": 5.83}, "without_it_on_the_same_k_points": {"sizes_of_spin_moments_μB": {"Am": 5.37}, "net_spin_moment_μB_per_formula_unit": 6.0}, "list_of_orders_from_another_structure_or_filling": [{"order": "spins opposed in 2/3 of the Am–Am pairs at 6.83 Å and 2/3 at 7.21 Å", "energy_meV_per_magnetic_atom": -0.1}, {"order": "parallel spins", "energy_meV_per_magnetic_atom": 0}, {"order": "spins opposed in none of the Am–Am pairs at 6.83 Å and all at 7.21 Å", "energy_meV_per_magnetic_atom": 0.1}, {"order": "spins opposed in 2/3 of the Am–Am pairs at 6.83 Å and 1/3 at 7.21 Å", "energy_meV_per_magnetic_atom": 0.1}]}, "ground_state": {"method": "r²SCAN", "program": "dft", "energy_above_hull_meV_per_atom": 35}, "notes_on_the_results": {"notes": ["By their coarse meshes of k-points, the list's energies can be several meV off.", "The runs in the list of orders had another structure, spin state or filling of the orbitals than the ground state, so their energies don't measure the coupling of its spins.", "The lowest orders that were compared lie within 1 meV per magnetic atom of each other, so in this method the crystal would order only below about 10 K, if at all, unless other pairs of spins couple more strongly.", "The crystal's relaxation began in space group Fm-3m with 10 atoms in the primitive cell, and didn't keep that symmetry.", "The magnetic order is undecided, since the lowest states are too close to rank with confidence. One of them has opposed spins and no net moment, and the values are for another.", "This is the lowest state found from 11 collinear starts. The list's distances and energies, per Am, are from rougher runs with fewer k-points, on one structure close to the final one. With the two compared states relaxed and with the full k-points, the best other state lies within 0.1 meV per Am of it.", "The starting structure's symmetry leaves electrons in a partly filled degenerate level, so strains that split it were tried too, and led to this state.", "Parallel spins gain 414 meV per Am on leaving the crystal's symmetry, under which the electrons share a degenerate level's orbitals equally. That comes from filling some of those orbitals rather than others, together with the distortion, and mostly from the filling if the atoms hardly move.", "Spin–orbit coupling, which the search of orders leaves out, splits an f shell's levels by itself, so the real crystal may gain nothing by distorting."]}}